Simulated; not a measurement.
{"stack_from_the_bottom_up": "Cu(111) | 4 atomic planes of Al(111) | Cu(111)", "subject": "The electrical resistance and the adhesion of a thin crystalline layer between two conductors, as at the floor of a via in a chip's wiring.", "series": ["Conductors on both sides of 4 atomic planes of Al(111) (what changes is the conductor, and with it the match of the lattices)", "Liners between two crystals of Cu(111) (what changes is the liner, which is one sheet, a film of about 1 nm, or a few such films)"], "method": {"structure": "Plane-wave PAW r²SCAN in our DFT code, at 0 K, with a smooth cutoff centred on 450 eV and no spin–orbit coupling. The slab has 118 atoms and 49 Å², with vacuum beyond it and a dipole correction. Its crystals share one plane lattice, at which each bulk was relaxed along the normal. Each lead's outer planes keep that bulk's spacing, and the upper ones move as one block. The rest was relaxed with 16 k-points in the plane and 0.2 eV of Gaussian smearing, without spin.", "search": "The learned potentials PET-MAD-XS and PET-MAD proposed forms, in 360 relaxations and short anneals. Those varied each crystal's translation and twin, and the number of each lead's atoms at its face (by whole formula units), which come from or go to its bulk. 2 of 2 independent searches ended within 0.01 J/m² of PET-MAD's lowest. r²SCAN relaxed 4 forms, and the lowest that kept both leads' crystals whole is given. The faces, their terminations and orientation, and the repeat were chosen, and not searched. The interfaces were kept sharp, so mixing and reaction weren't tried.", "resistance": "Landauer transmission at zero bias between two semi-infinite perfect crystals, from plane-wave PAW DFT in our DFT code, in r²SCAN, PBEsol and LAK (the meta-GGA of Lebeda, Aschebrock and Kümmel), all on one structure. The junction's potential comes from a slab of 208 atoms, with about 15 Å or more of each crystal, k-points that span 38 Å or more, a Gaussian smearing of 0.1 eV and no search for lower electronic states. Each crystal's potential comes from a bulk run of its own. The plane waves fade out smoothly around 450 eV in r²SCAN, 360 eV in PBEsol and 570 eV in LAK. The conductance per area, G, is averaged over the electrons' energies at 300 K, with the atoms at rest, and is summed over 1,381 inequivalent k-points in r²SCAN, which the program refined. With G₁ and G₂ the perfect crystals' ballistic conductances, the specific resistance is 1/G − (1/G₁ + 1/G₂)/2, a formula that takes the arriving electrons' directions to be randomised. 1 fΩ m² is 10⁻¹⁵ Ω m².", "adhesion": "The work of adhesion parts two materials. A bare lead is left with a perfect, pure face, for which any atoms come from or go to its bulk, and a film stays on its other side. The stack has the same layers from both ends, so only its upper side was parted. Each half keeps the stack's plane lattice, and was shaken and relaxed by r²SCAN, with no search for reconstructions. The energies are single points with 36 k-points and 0.15 eV of smearing, extrapolated to none, each with a search for lower electronic states, which tries other magnetic orders in r²SCAN only. PBEsol and RPBE use r²SCAN's structures, scaled evenly to their own mean volume of the two leads."}, "checks_and_errors": {"resistance": "This method missed its lab check. On sharp joins of 27 pairs of elemental metals, the main method differed from the resistances measured in cold, mostly sputtered multilayers by a factor of 1.8 on average, with 16 too high, and several off by over threefold. A magnet counted by a quarter of the sum of its two spins' resistances. Without the 4 pairs that mix most in those samples the mean factor was 1.6. Where two pairs' measurements differ by over 75%, it ordered them rightly 83% of the time. Through a layer of h-BN it was many orders of magnitude under the one measurement, whose transferred sheet may not have been in clean contact. We found no usable measurement for a conducting liner, a residue or a compound's join. As a second code, SIESTA with TBtrans repeated 88 of our smaller junctions in PBEsol, on the same structures and by the same formula. Of those, 53 had a liner or residue, and 81 were drawn at random. It gave no result on 2 more. It hadn't finished 2 more. Our DFT code's whole resistance differed from SIESTA's by a median 1.9%, and by at most 17%.", "adhesion": "Works of adhesion missed our lab check, on 12 similar pairs, nearly all with Cu. Clean cells at 0 K differed from the measurements, most of which were made hot, by 99% of their size on average (10 too high).", "our_tests_of_these_stacks": "In 12 stacks, longer leads with refined k-points moved the resistance by under 4%, but by 9% through graphene. In eight, denser k-points moved the work by under 1%. Relaxing 4 Å more of each lead moved the work by up to 3%, and the resistance by up to 4% in six joins and by 5, 9 and 21% through three crystalline films. In 11 such stacks drawn at random, a search of twice the effort from another seed found a form over 0.01 J/m² lower once, by 0.08 J/m². The match matters more: Mo(001) | TiN(001) | Mo(001) had about three times the resistance and twice the adhesion with Mo[100] along TiN[110], atom for atom, as with their cube axes aligned, at 8:9 cells.", "limits": "The film has no vacancies or grain boundaries, and its atoms are at rest, so it lacks a real film's own resistivity, and its resistance needn't rise with its thickness. A real liner is often amorphous, off its formula or oxidised. A small repeat has no widely spaced misfit dislocations, and fixes the crystals' orientation and strain."}, "layers_in_r²SCAN": {"lower Cu": {"crystal": "fcc", "surface_cells": 9, "principal_strains_in_the_plane_percent": [-0.5, -0.5], "strain_along_the_normal_percent": 0.4}, "Al": {"crystal": "fcc", "surface_cells": 7, "principal_strains_in_the_plane_percent": [1.0, 1.0], "height_from_its_lowest_atom_to_its_highest_A": 6.93, "mean_and_largest_distance_of_an_atom_from_its_crystal's_site_A": [0.07, 0.15], "least_angle_between_its_closest_rows_and_those_of_the_crystal_below_deg": 19}, "upper Cu": {"crystal": "fcc", "surface_cells": 9, "principal_strains_in_the_plane_percent": [-0.5, -0.5], "strain_along_the_normal_percent": 0.4, "least_angle_between_its_closest_rows_and_those_of_the_crystal_below_deg": 19, "orientation": "the lower lead's"}, "atoms_added_to_the_lower_and_the_upper_lead's_perfect_face": [0, 0]}, "resistance": {"by_method": {"r²SCAN": {"specific_resistance_fOhm_m2": 0.228, "conductance_per_fOhm_m2": 0.891, "perfect_crystal's_ballistic_conductance_per_fOhm_m2": 1.12, "percent_of_channels_reflected": 20.3, "program's_estimate_of_the_k_sum's_error_in_the_conductance_percent": 0.3}, "PBEsol": {"specific_resistance_fOhm_m2": 0.183, "conductance_per_fOhm_m2": 0.9228, "perfect_crystal's_ballistic_conductance_per_fOhm_m2": 1.11, "percent_of_channels_reflected": 16.9, "change_in_the_resistance_on_every_other_k_point_percent": -2.5}, "LAK": {"specific_resistance_fOhm_m2": 0.247, "conductance_per_fOhm_m2": 0.8757, "perfect_crystal's_ballistic_conductance_per_fOhm_m2": 1.12, "percent_of_channels_reflected": 21.6, "program's_estimate_of_the_k_sum's_error_in_the_conductance_percent": 0.3}}, "range_across_methods_as_percent_of_their_mean": 29.0, "what_it_adds_to_a_via_of_10_by_10_nm_in_r²SCAN_ohm": 2.28}, "adhesion": {"Al | upper Cu": {"work_of_adhesion_J_m2": {"r²SCAN": 2.57, "PBEsol": 2.7, "RPBE": 1.99}, "work_functions_of_the_parted_faces_in_r²SCAN_eV": {"lower half": 4.19, "upper half": 4.88}}}, "bonds_and_charges_in_r²SCAN": {"lower Cu | Al": {"spacing_of_the_two_first_layers_A": 2.15, "their_ranges_of_heights_A": [0.32, 0.02], "pairs_of_the_two_materials": {"Cu-Al": {"shortest_A": 2.37, "within_3.04_A": {"per_nm2": 38.5, "mean_A": 2.59}}}, "atoms_at_the_interface": {"lower Cu": {"Cu": {"atoms": 9, "mean_bader_charge_e": -0.35}}, "Al": {"Al": {"atoms": 7, "mean_bader_charge_e": 0.44}}}}, "Al | upper Cu": {"spacing_of_the_two_first_layers_A": 2.15, "their_ranges_of_heights_A": [0.02, 0.32], "pairs_of_the_two_materials": {"Al-Cu": {"shortest_A": 2.37, "within_3.04_A": {"per_nm2": 38.5, "mean_A": 2.58}}}, "atoms_at_the_interface": {"Al": {"Al": {"atoms": 7, "mean_bader_charge_e": 0.44}}, "upper Cu": {"Cu": {"atoms": 9, "mean_bader_charge_e": -0.35}}}}, "the leads' deeper relaxed planes": {"lower Cu": {"Cu": {"atoms": 18, "mean_bader_charge_e": 0.0}}, "upper Cu": {"Cu": {"atoms": 18, "mean_bader_charge_e": 0.0}}}, "net_bader_charge_e_per_nm2": {"lower Cu": -6.5, "Al": 13.0, "upper Cu": -6.5}}, "structure": {"about": "The relaxed slab. Its first 18 atoms and its next 18 are perfect crystal, which the lower and the upper lead continue.", "cell_A": [[7.5478, 0.0, 0.0], [-3.7739, 6.5366, 0.0], [0.0, 0.0, 41.0]], "atoms_A": [["Cu", 2.516, 2.905, 8.572], ["Cu", 1.258, 5.084, 8.572], ["Cu", 3.774, 0.726, 8.572], ["Cu", 5.032, 2.905, 8.572], ["Cu", 3.774, 5.084, 8.572], ["Cu", 6.29, 0.726, 8.572], ["Cu", 0.0, 2.905, 8.572], ["Cu", -1.258, 5.084, 8.572], ["Cu", 1.258, 0.726, 8.572], ["Cu", 1.258, 3.631, 6.5], ["Cu", 0.0, 5.81, 6.5], ["Cu", 2.516, 1.453, 6.5], ["Cu", 3.774, 3.631, 6.5], ["Cu", 2.516, 5.81, 6.5], ["Cu", 5.032, 1.453, 6.5], ["Cu", -1.258, 3.631, 6.5], ["Cu", -2.516, 5.81, 6.5], ["Cu", 0.0, 1.453, 6.5], ["Cu", 2.294, 0.13, 32.256], ["Cu", 1.036, 2.308, 32.256], ["Cu", -0.222, 4.487, 32.256], ["Cu", 4.809, 0.13, 32.256], ["Cu", 3.551, 2.308, 32.256], ["Cu", 2.294, 4.487, 32.256], ["Cu", 7.325, 0.13, 32.256], ["Cu", 6.067, 2.308, 32.256], ["Cu", 4.809, 4.487, 32.256], ["Cu", -0.222, 5.94, 34.328], ["Cu", 2.294, 1.582, 34.328], ["Cu", 1.036, 3.761, 34.328], ["Cu", 2.294, 5.94, 34.328], ["Cu", 4.809, 1.582, 34.328], ["Cu", 3.551, 3.761, 34.328], ["Cu", -2.738, 5.94, 34.328], ["Cu", -0.222, 1.582, 34.328], ["Cu", -1.48, 3.761, 34.328], ["Cu", 6.32, 0.596, 14.77], ["Cu", 5.034, 2.86, 14.907], ["Cu", 3.88, 5.026, 14.773], ["Cu", 1.247, 0.74, 14.589], ["Cu", -0.09, 2.843, 14.8], ["Cu", -1.209, 5.156, 14.824], ["Cu", 3.774, 0.771, 14.825], ["Cu", 2.456, 2.892, 14.821], ["Cu", 1.272, 5.029, 14.903], ["Cu", 5.05, 1.439, 12.73], ["Cu", 3.775, 3.589, 12.724], ["Cu", 2.525, 5.757, 12.718], ["Cu", -0.025, 1.443, 12.649], ["Cu", -1.279, 3.634, 12.738], ["Cu", -2.508, 5.782, 12.656], ["Cu", 2.543, 1.442, 12.661], ["Cu", 1.239, 3.604, 12.741], ["Cu", 0.024, 5.803, 12.745], ["Cu", 3.784, 2.169, 10.628], ["Cu", 2.513, 4.341, 10.647], ["Cu", 1.262, 6.528, 10.65], ["Cu", -1.263, 2.18, 10.63], ["Cu", 5.028, 4.342, 10.631], ["Cu", 3.768, 6.524, 10.623], ["Cu", 1.261, 2.174, 10.627], ["Cu", -0.001, 4.351, 10.656], ["Cu", -1.249, 6.523, 10.627], ["Al", 6.245, 1.629, 16.95], ["Al", 3.532, 2.355, 16.966], ["Al", 0.912, 3.381, 16.951], ["Al", -1.998, 4.296, 16.962], ["Al", 2.862, 5.345, 16.946], ["Al", 0.204, 6.089, 16.96], ["Al", 1.345, 0.517, 16.948], ["Al", 0.277, 1.824, 19.242], ["Al", 5.112, 2.747, 19.269], ["Al", 2.432, 3.682, 19.248], ["Al", -0.291, 4.6, 19.253], ["Al", -2.997, 5.551, 19.252], ["Al", 1.867, 6.505, 19.244], ["Al", 2.956, 0.86, 19.259], ["Al", 1.872, 2.141, 21.568], ["Al", -0.811, 3.033, 21.582], ["Al", 4.051, 3.984, 21.574], ["Al", 1.346, 4.938, 21.575], ["Al", -1.38, 5.854, 21.579], ["Al", 7.264, 0.254, 21.557], ["Al", 4.552, 1.174, 21.583], ["Al", 3.486, 2.469, 23.876], ["Al", 0.853, 3.456, 23.869], ["Al", -1.812, 4.19, 23.88], ["Al", 3.061, 5.238, 23.866], ["Al", 0.14, 6.155, 23.875], ["Al", 1.292, 0.651, 23.862], ["Al", 6.132, 1.375, 23.875], ["Cu", 6.035, 2.433, 26.047], ["Cu", 4.709, 4.547, 26.047], ["Cu", 7.323, 0.168, 25.918], ["Cu", 1.037, 2.257, 26.007], ["Cu", -0.232, 4.534, 25.922], ["Cu", 2.362, 0.142, 26.009], ["Cu", 3.56, 2.303, 26.242], ["Cu", 2.243, 4.419, 26.008], ["Cu", 4.897, 0.193, 26.028], ["Cu", -0.242, 1.594, 28.096], ["Cu", -1.489, 3.811, 28.105], ["Cu", -2.738, 5.982, 28.101], ["Cu", 2.269, 1.59, 28.168], ["Cu", 1.013, 3.766, 28.085], ["Cu", -0.202, 5.963, 28.087], ["Cu", 4.834, 1.591, 28.177], ["Cu", 3.545, 3.792, 28.173], ["Cu", 2.314, 5.938, 28.091], ["Cu", 1.025, 0.865, 30.199], ["Cu", -0.226, 3.042, 30.176], ["Cu", -1.478, 5.229, 30.179], ["Cu", 3.549, 0.86, 30.201], ["Cu", 2.285, 3.047, 30.201], ["Cu", 1.037, 5.219, 30.172], ["Cu", 6.073, 0.854, 30.197], ["Cu", 4.815, 3.047, 30.204], ["Cu", 3.556, 5.229, 30.197]]}, "run_times": ["r²SCAN relaxation of a bulk crystal, in our DFT code, 2 runs (1 atoms): 4 to 5 s each on 8 vCPUs (AMD EPYC).", "r²SCAN relaxation of the bulk crystals on their common plane lattice, in our DFT code (1 atoms): 92 s on 16 vCPUs (Intel Xeon).", "search for the stack's forms with the learned potentials PET-MAD-XS and PET-MAD, 2 runs (118 atoms): 427 to 495 s each on 16 vCPUs (AMD EPYC, Intel Xeon).", "r²SCAN relaxation of the stack, in our DFT code, 4 runs (116 to 118 atoms): 313 to 555 s each on 16 vCPUs (AMD EPYC, Intel Xeon 6975P-C).", "r²SCAN single point of a strained bulk crystal, in our DFT code (1 atoms): 15 s on 16 vCPUs (Intel Xeon 6975P-C).", "r²SCAN single point, in our DFT code (118 atoms): 1,741 s on 32 vCPUs (AMD EPYC 9755).", "r²SCAN relaxation of one of the parted halves, in our DFT code, 2 runs (45 to 73 atoms): 74 s each on 16 vCPUs (AMD EPYC, Intel Xeon 6975P-C).", "r²SCAN single point, in our DFT code, 2 runs (45 to 73 atoms): 322 to 1,221 s each on 16 vCPUs (AMD EPYC, Intel Xeon).", "PBEsol relaxation of a bulk crystal, in our DFT code (1 atoms): 5 s on 8 vCPUs (AMD EPYC).", "PBEsol single point, in our DFT code, 2 runs (45 to 73 atoms): 243 to 341 s each on 16 vCPUs (AMD EPYC).", "RPBE relaxation of a bulk crystal, in our DFT code (1 atoms): 5 s on 8 vCPUs (AMD EPYC).", "RPBE single point, in our DFT code, 2 runs (45 to 73 atoms): 305 to 559 s each on 16 vCPUs (Intel Xeon 6975P-C, Intel Xeon Platinum 8488C).", "PBEsol single point, in our DFT code (118 atoms): 350 s on 32 vCPUs (AMD EPYC).", "RPBE single point, in our DFT code (118 atoms): 1,673 s on 32 vCPUs (Intel Xeon).", "r²SCAN transmission in our DFT code, 2 runs (208 atoms): 72 to 364 s each on one H100.", "PBEsol transmission in our DFT code (208 atoms): 61 s on one H100.", "LAK transmission in our DFT code, 2 runs (208 atoms): 100 to 443 s each on one H100."]}